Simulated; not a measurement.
{"fragment": "CH3N", "formula": "CH3N", "face": "θ-CuAl₂(001)", "about": "Part of a network of reactions for the thermal atomic layer deposition of CuAl2 on itself. The slab was cut from the crystal at rev-vdW-DF2's lattice (a = 6.044, c = 4.870 Å), and is 7.1 Å thick, with its lowest 55% of atoms held and Al outermost. In rev-vdW-DF2 it had the lowest surface energy of 29 endings of 9 low-index faces that aren't polar, each in its smallest cell, at chemical potentials midway between those of the film's equilibria with its two neighbouring solids. In rev-vdW-DF2's tests of this slab with Cl, CO and an adatom, a finer k-mesh than the energies' moved an energy of adsorption by up to 0.07 eV (5.8%), a wider cell (where the site was the same) by 0.02 eV (1.8%), and more held layers by 0.10 eV (8.0%), where the percentages are of those energies' mean size. The film is taken to be this form of the crystal, though it may grow in another, or be amorphous.", "method": "Plane-wave PAW DFT. rev-vdW-DF2 made the structures and vibrations, from starts that learned potentials proposed, and r²SCAN+rVV10, optB88-vdW and RPBE are single points on those structures. optB88-vdW is close kin to rev-vdW-DF2, so their agreement shows little, and RPBE has no dispersion, so it binds large fragments too weakly. A star marks what is adsorbed. Each fragment is alone in its cell on a clean face, where a film that grows is crowded and rough. Energies are electronic, with no zero-point energy unless they say so. The slab is Al64Cu24, with its lowest 48 atoms held, in a cell of 1.46 nm² by 22.5 Å, with a dipole correction. Its k-mesh is 3×3 for structures and 3×3 for energies, which are extrapolated from a Gaussian smearing of 0.2 eV. Each energy had a search for lower electronic states. rev-vdW-DF2's also tested for a magnet, and the other methods have spin only where it found one. Free molecules and solids were relaxed in rev-vdW-DF2 too, in cells and meshes of their own, and each method has one cutoff for them and the slab. Atoms count as bonded within 1.22 times the sum of their covalent radii plus 0.1 Å, and hollows of different stacking aren't told apart. Wavenumbers are with the slab held still, so by the reduced mass the stretch of a bond to one of its atoms is too low, by up to about half where that atom is much the lighter.", "search": "The learned potential PET-MAD relaxed 40 starts, which were made by docking it at random sites. It then tried 16 changes to the lowest. Another learned potential relaxed 96 more starts. DFT relaxed 2 of the proposed structures.", "known_errors": ["Against 9 binding energies of H, O and small molecules on Ru, Rh and Ir, derived from measurements, the mean absolute error was 0.33 eV (29% of the mean size) in rev-vdW-DF2, 0.49 (43%) in r²SCAN+rVV10, 0.33 (29%) in optB88-vdW and 0.29 (25%) in RPBE. In rev-vdW-DF2, all of them were too strong. RPBE's error is mostly that of NH₃ and two alkanes, which it binds too weakly or not at all. In rev-vdW-DF2, 7 differences between them of over 0.2 eV (0.61 on average) were 25% off, and 100% had the right sign. So rev-vdW-DF2 missed our pass mark (0.2 eV and 25%, with differences under 50% off and 85% right in sign). Trends between faces are barely tested. No measured case had a halogen, a precursor or a large ligand, or was on Mo or a compound.", "A random 75 early fragments were searched again, about three times as hard and from another seed. In rev-vdW-DF2 that found a state over 0.1 eV lower (3% of a mean formation energy) in 6 of them, by at most 0.8 eV. The larger ones among them had had about 50 to 65 starts on PET-MAD, where later ones have 112."], "first_starts_that_became_something_else_on_PET-MAD": {"HCN* + 2 H*": 1}, "formation_energy_eV": {"reaction": "CH4(g) + NH3(g) → CH3N* + 2 H2(g)", "rev-vdW-DF2": -0.37, "r²SCAN+rVV10": -0.32, "optB88-vdW": -0.51, "RPBE": 0.27, "range": "0.78 eV, 212% of their mean size (0.19 eV without RPBE)", "signs": "differ, but only by RPBE's"}, "in_rev-vdW-DF2": {"bonded": "N to 3 Al", "bonds_to_the_slab_Å": {"N5–Al(s)": [1.94, 1.94, 2.02]}, "own_bonds_Å": {"C1–H2": 1.1, "C1–H3": 1.1, "C1–H4": 1.1, "C1–N5": 1.48}, "bader_charge_e": -1.65, "bader_charges_e": {"C1": 0.31, "H2": -0.0, "H3": -0.0, "H4": -0.0, "N5": -1.96}, "work_function_eV": {"clean": 4.06, "with_it": 3.85}, "largest_move_of_a_slab_atom_Å": 0.54, "wavenumbers_cm-1": "128 131 177 331 386 429 1010 1099 1102 1398 1444 1447 2903 2960 2963", "poses_and_their_eV_above_it_on_the_structures_mesh": [["N to 3 Al", 0.0], ["N to 2 Al and 1 Cu", 0.94]], "structure_Å": "C1 0.00 0.00 2.58; H2 0.75 0.77 2.82; H3 -0.95 0.30 3.05; H4 0.32 -0.95 3.04; N5 -0.16 -0.16 1.11; Al(s) 1.31 -0.74 -0.01; Al(s) -1.46 -1.46 0.27; Al(s) -0.75 1.31 0.00"}, "run_times": ["a search for a fragment's poses with the learned potential PET-MAD (93 atoms): 204 s on 16 vCPUs (AMD EPYC).", "relaxations with a learned potential, and not DFT (93 atoms): 10 s on one shared H100.", "rev-vdW-DF2 relaxation of a slab, 3 runs (88 to 93 atoms): 45 to 90 s each on 16 vCPUs (AMD EPYC).", "rev-vdW-DF2 single point on a slab, with a search for lower electronic states, 3 runs (88 to 93 atoms): 23 to 221 s each on 16 vCPUs (AMD EPYC).", "r²SCAN+rVV10 single point on a slab, with a search for lower electronic states, 2 runs (88 to 93 atoms): 96 to 143 s each on 16 vCPUs (AMD EPYC).", "optB88-vdW single point on a slab, with a search for lower electronic states, 2 runs (88 to 93 atoms): 29 to 55 s each on 16 vCPUs (AMD EPYC).", "RPBE single point on a slab, with a search for lower electronic states, 2 runs (88 to 93 atoms): 28 to 46 s each on 16 vCPUs (AMD EPYC).", "rev-vdW-DF2 force constants of an adsorbate by finite differences in the DFT code (93 atoms): 995 s on 16 vCPUs (AMD EPYC)."]}